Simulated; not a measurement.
{"formula": "Ba2YGaTe5", "space_group": "Cmc2_1", "property": "relaxed structure and ground state", "method": {"name": "MS2", "program": "VASP 6.6.1", "in_general": "The crystal is relaxed with density functional theory in VASP, a plane-wave PAW code, using MS2, a meta-GGA functional, with spin. DFT starts from a learned potential's guess (PET-MAD or PET-OMat) where that lies near the starting structure, and from the starting structure too where the guess goes far. A few collinear magnetic orders are tried wherever a moment survives, and the relaxation keeps the starting symmetry unless such an order lowers it. All this is at 0 K, for perfectly ordered crystals, without zero-point energy, spin–orbit coupling, a Hubbard U or long-range dispersion forces. VASP gives the energies, forces and stresses, and our own optimiser moves the atoms and the cell, with the stress corrected for the finite cutoff. In our tests, runs on one structure settled in states up to 0.17 eV per atom apart, and volumes were up to 8% too small.", "caveats": ["Spin–orbit coupling, which is left out, may narrow this gap. In our tests on 257 tellurides, pooled over methods from PBE and r²SCAN to hybrids and G₀W₀, it took 0.2 eV off the gap in the median, and up to 0.6."]}, "structure": {"cell": {"a": 4.476, "b": 20.404, "c": 14.07}, "sites": [["Ba", "4a", 0, 0.1201, 0], ["Ba", "4a", 0, 0.1263, 0.3646], ["Y", "4a", 0, 0.2065, 0.6625], ["Ga", "4a", 0, 0.4378, 0.2527], ["Te", "4a", 0, 0.0489, 0.6439], ["Te", "4a", 0, 0.2937, 0.0164], ["Te", "4a", 0, 0.3133, 0.3163], ["Te", "4a", 0, 0.3528, 0.6808], ["Te", "4a", 0, 0.5003, 0.9129]], "relaxed_in": "MS2", "starting_structure": "a measured one from the Crystallography Open Database", "before_relaxation": {"space_group": "Cmc2_1", "cell": {"a": 4.441, "b": 20.035, "c": 14.053}, "sites": [["Ba", "4a", 0, 0.1209, 0], ["Ba", "4a", 0, 0.1275, 0.3618], ["Y", "4a", 0, 0.2049, 0.6622], ["Ga", "4a", 0, 0.4413, 0.2583], ["Te", "4a", 0, 0.0449, 0.6501], ["Te", "4a", 0, 0.296, 0.0171], ["Te", "4a", 0, 0.3128, 0.3164], ["Te", "4a", 0, 0.3527, 0.6797], ["Te", "4a", 0, 0.4982, 0.919]]}}, "values": {"volume_Å3_per_atom": 35.7, "density_g_per_cm3": 5.54, "formation_energy_eV_per_atom": -1.395, "band_gap_eV": 0.62, "least_direct_gap_eV": 0.62, "magnetic_order": "none"}, "measured": ["Measured at 153 K: a = 4.441 Å, b = 20.035 Å and c = 14.053 Å (Yin et al., Inorganic Chemistry, 2012; COD 4330899). The relaxed volume is 2.8% larger. In the measured cell, the relaxed fractional coordinates put every atom within 0.11 Å of its measured place."], "notes_on_the_results": {"notes": ["Relaxed Ba₂YGaTe₅: space group Cmc2_1, 18 atoms in the primitive cell, 35.70 Å³ per atom, 5.54 g/cm³", "Neighbours: Ba1 and Ba2 have 8 Te at 3.43 to 4.24 Å [more Te from 4.73 Å]. Y has 6 Te at 3.00 to 3.23 Å [YTe₆ octahedron, angles 86 to 95°]. Ga has 4 Te (1 at 2.58, 1 at 2.69 and 2 at 2.72 Å) [GaTe₄ tetrahedron, angles 100 to 116°]. Te1 has 2 Ga at 2.72 Å (110° apart), 1 Y at 3.23 Å and 2 Ba at 4.00 and 4.24 Å. Te2 has 2 Y at 3.04 Å (95° apart) and 3 Ba (2 at 3.50 and 1 at 3.55 Å). Te3 has 1 Ga at 2.69 Å, 2 Y at 3.14 Å and 3 Ba (2 at 3.68 and 1 at 3.88 Å). Te4 has 1 Y at 3.00 Å and 4 Ba (2 at 3.43 and 2 at 3.45 Å). Te5 has 1 Ga at 2.58 Å and 4 Ba (2 at 3.49 and 2 at 3.53 Å). The shortest Y–Ga distance is 3.91 Å.", "Formation energy: −1.395 eV per atom, from bcc Ba (space group Im-3m), hcp Y (space group P6_3/mmc, ferromagnetic in MS2, unlike the real metal), α-Ga (space group Cmce) and trigonal Te (space group P3_121).", "Magnetism: no moments survive from a start with parallel spins.", "Band gap (MS2): 0.62 eV, direct, at Γ. Spin–orbit coupling, which is left out, may narrow this gap. In our tests on 257 tellurides, pooled over methods from PBE and r²SCAN to hybrids and G₀W₀, it took 0.2 eV off the gap in the median, and up to 0.6."]}, "run_times": {"this_calculation": ["VASP, MS2 single point, 2 runs (18 atoms): 6.3 min (10 k-points, spin-polarised, light settings) and 15 min (80 k-points) on 16 vCPUs.", "The learned potential PET-OMat, finite-difference Hessian to precondition DFT's relaxation, 2 runs (18 atoms): 10 to 13 s each on 4 vCPUs.", "VASP, MS2 relaxation, 2 runs (18 atoms): 18 min (40 k-points, 3 steps) and 38 min (20 k-points, 7 steps) on 16 vCPUs (AMD EPYC).", "VASP, MS2 single point with band energies (18 atoms, 40 k-points, bands at 82 k-points): 29 min on 16 vCPUs (AMD EPYC).", "Together these used 28 vCPU-hours."]}}